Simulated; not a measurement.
{"formula": "Mg2SnBr6", "space_group": "P-31m", "property": "one free layer's structure and bands, and the energy to peel it off the crystal", "method": {"name": "r²SCAN+rVV10, with HSE06 for the gap that is marked so", "program": "dft", "known_error": "In our tests its exfoliation energies lay within the wide scatter of measurements for three crystals and 35% under the one measurement for a fourth, the gaps of 11 monolayers were on average a fifth narrower than tunnelling spectra give on a substrate (which itself narrows them), and the ionisation energies of three dichalcogenides were within 0.15 eV of the usual values on a substrate, so that with the narrow gaps their affinities came out 0.4 to 0.6 eV too large, while wide-gap BN's ionisation energy was 1.5 eV too small. Those tests were all without HSE06."}, "notes": ["Here k is in the reciprocal vectors of the layer's cell.", "The layer's other figures leave out spin–orbit coupling.", "The shortest contact between the crystal's layers is Br–Br.", "The layer was relaxed with about 14 Å of vacuum between its images, keeping its symmetry, and wasn't tested for distortions or unstable vibrations. Its cell is converged to about 0.3% by its stress, with any steps made between relaxations in fixed cells.", "The space group and the ground state are the bulk crystal's, as are the sizes of the errors in the later notes, though their warnings about the method hold for the layer too.", "The remaining notes are on the crystal's structure and ground state.", "The gap of a halide in r²SCAN+rVV10 is typically 25 to 35% too narrow, by our tests."], "caution": "Some of these results are doubtful; see the notes after them.", "structure": {"free_layer": {"layer_group_in_its_standard_setting": "p-31m", "cell": {"a": 6.93, "b": 6.93, "gamma": 120.0}, "columns": ["element", "x", "y", "height_Å"], "atoms": [["Mg", 0.3333, 0.6667, 0.0], ["Mg", 0.6667, 0.3333, 0.0], ["Sn", 0.0, 0.0, 0.0], ["Br", 0.0, 0.3652, -1.543], ["Br", 0.3652, 0.0, -1.543], ["Br", 0.6348, 0.6348, -1.543], ["Br", 0.0, 0.6348, 1.543], ["Br", 0.3652, 0.3652, 1.543], ["Br", 0.6348, 0.0, 1.543]], "relaxed_in": "r²SCAN+rVV10"}, "bulk_crystal": {"cell": {"a": 6.93, "c": 6.344}, "sites": [["Mg", "2c", "1/3", "2/3", 0], ["Sn", "1a", 0, 0, 0], ["Br", "6k", 0.3642, 0, 0.243]], "relaxed_in": "r²SCAN+rVV10", "starting_structure": "a calculated one from the Alexandria database"}}, "values": {"exfoliation_energy_meV_per_Å2": 10.7, "exfoliation_energy_meV_per_atom": 49, "exfoliation_energy_from_a_better_stacking_meV_per_Å2": 11.3, "layer_band_gap_eV": 3.41, "layer_gap_is_direct": null, "layer_least_direct_gap_eV": 3.48, "layer_least_direct_gap_at": "Γ", "layer_band_gap_hse06_eV": 3.88, "layer_band_gap_with_spin_orbit_eV": 3.35, "layer_ionisation_energy_eV": 6.53, "layer_electron_affinity_eV": 3.11, "layer_magnetic_order": "none", "layer_thickness_between_outermost_nuclei_Å": 3.09, "layer_strain_when_freed_percent": 0.0, "layer_spacing_in_the_crystal_Å": 6.34, "shortest_contact_between_layers_Å": 3.77}, "ground_state": {"method": "r²SCAN+rVV10", "program": "dft", "energy_above_hull_meV_per_atom": 35, "magnetic_order": "none"}, "notes_on_the_results": {"notes": ["By an estimate from runs of rigid layers, the crystal would gain 0.6 meV/Å² by sliding its layers to another stacking.", "The layer's gap comes out indirect, with its valence top at a point near k = (0.17, 0.06) and its conduction bottom at Γ, but by under 0.1 eV, too little for the method to settle.", "In HSE06, by the DFT code, at the same positions and without spin–orbit coupling, the layer's gap is 3.88 eV, direct or nearly so. The crystal's gap in HSE06 is 3.61 eV.", "In the DFT code's r²SCAN+rVV10, the layer's gap is 3.35 eV with spin–orbit coupling and 3.41 eV without."]}, "run_times": {"this_property": ["r²SCAN+rVV10 single point, 10 runs (9 atoms): from 4 s to 15 s (both of those: 16 k-points, cell with vacuum) on 4 vCPUs, summing to 89 s.", "r²SCAN+rVV10 relaxation in a fixed cell (9 atoms, 16 k-points, cell with vacuum, 4 steps): 28 s on 4 vCPUs (Intel Xeon).", "r²SCAN+rVV10 single point with band energies, 6 runs (9 atoms, cell with vacuum): from 5 s (12 k-points, bands at 29 k-points) to 16 s (16 k-points, bands at 46 k-points) on 16 vCPUs, summing to 63 s.", "HSE06 single point with band energies, 2 runs (9 atoms, bands at 2 k-points): 7 s (3×3×3 k-mesh) and 12 s (12 k-points, cell with vacuum) on 16 vCPUs (AMD EPYC).", "r²SCAN+rVV10+SOC single point with band energies (9 atoms, 12 k-points, bands at 11 k-points, cell with vacuum): 21 s on 16 vCPUs (Intel Xeon).", "Together these used 35 vCPU-minutes."]}}